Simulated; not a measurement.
{"formula": "TaNi9Al2", "space_group": "P4/mmm", "property": "magnetic moments under pressure", "method": {"name": "r²SCAN, from cells of slightly less and more volume with the shape and atoms relaxed, at 0 K", "program": "dft", "known_error": "In our tests of r²SCAN on three strongly magnetic metals, the net moment's fall with pressure was within 12% of the measured one in two of them, but three times too small in YFe₂, and in 29 crystals whose d ln m/d ln V was 1 or more, another meta-GGA found no magnetic order in half, and typically differed by a factor of two in the rest."}, "notes": ["The values leave out spin–orbit coupling."], "caution": "The crystal's structure or ground state is in some doubt; see the notes after the results.", "values": {"log_moment_slope_with_log_volume": 1.17, "hydrostatic_bulk_modulus_GPa": 215}, "structure": {"cell": {"a": 3.579, "c": 10.576}, "sites": [["Ta", "1a", 0, 0, 0], ["Ni", "1c", 0.5, 0.5, 0], ["Ni", "2e", 0, 0.5, 0.5], ["Ni", "2h", 0.5, 0.5, 0.3365], ["Ni", "4i", 0, 0.5, 0.1715], ["Al", "2g", 0, 0, 0.339]], "relaxed_in": "r²SCAN", "starting_structure": "a calculated one from the Materials Project"}, "ground_state": {"method": "r²SCAN", "program": "dft", "energy_above_hull_meV_per_atom": 0, "magnetic_order": "ferromagnetic", "kind_of_order_is_decided_in_this_method": false}, "notes_on_the_results": {"notes": ["With 2% less and more volume (steps of 0.02 in ln V), and the shape and atoms relaxed, in the same magnetic order, the pressure changes by +4.50 and −4.11 GPa, which is a bulk modulus of 215 GPa. Each 1% of volume changes a by 0.33% and c by 0.34%.", "The integral of the spin density's size, which is 0.11 μB per atom, changes by −2.28% when squeezed and by +2.38% when stretched, so d ln m/d ln V is 1.17. The net moment changes by −0.009 and +0.009 μB per formula unit.", "The remaining notes are on the crystal's structure and ground state.", "The magnetic order is undecided, since the lowest states are too close to rank with confidence. DFT often gives a metal weak moments that the real one lacks, so this one's may not be real."]}, "run_times": {"this_property": ["r²SCAN relaxation in a fixed cell, 5 runs (12 atoms, 726 k-points, spin-polarised): from 19 s (1 step) to 31 s (3 steps) on 16 vCPUs (AMD EPYC), summing to 2.0 min."]}}